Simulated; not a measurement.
{"formula": "CoFe2Se4", "space_group": "C2/m", "property": "surface energy and work function", "of": {"face": "(2 0 -1)", "termination": "Se, with Se at 0.17 Å and Fe at 0.70 Å beneath it as cut"}, "method": {"name": "r²SCAN on a slab", "program": "dft", "known_error": "In our r²SCAN tests on four faces of Fe and Ni, work functions were 0.25 to 1.0 eV too low, and Fe's mean surface energy matched measurement; other magnets' are untested."}, "notes": ["The slab was started in the crystal's magnetic order, and no other was tried at the face.", "The surface stress is rough: in our test on one face of a metal, it went from 0.8 to 1.9 N/m with the mesh and the thickness.", "Layers, chains or molecules can stay where the learned potential left them, with forces under the limit, so the outer atoms' moves are unsure.", "The moments are sizes, for each element's outermost atoms, however deep those lie. Each is within a sphere whose radius is about 0.4 of its atom's shortest bond, so a change in that bond at the face changes the value by that alone.", "The cut breaks no bond between nearest neighbours.", "The slab is bare and stoichiometric. A learned potential (PET-OMat) chose its cut and starting positions, from which r²SCAN relaxed it. A reconstruction may have been missed, and no other thickness was tried.", "The remaining notes are on the crystal's structure and ground state.", "Without a U, r²SCAN can turn an insulating sulfide or selenide with moments into a metal, as r²SCAN did GaV₄S₈ in our tests, though most such metals had no gap in HSE06 either.", "r²SCAN can give a metal moments that are too large, or that the real one lacks, and can choose the wrong order."], "caution": "Some of these results are doubtful; see the notes after them.", "values": {"surface_energy_J_per_m2": 0.058, "cleavage_energy_meV_per_A2": 7.2, "work_function_eV": 5.1, "tensile_surface_stress_averaged_over_directions_N_per_m": 0.2, "outer_atoms_move_out_from_slab_middle_A": {"Se": 0.0}, "moment_within_spheres_of_topmost_atoms_μB": {"Fe": 2.92, "Co": 1.74}, "their_moment_within_spheres_in_the_crystal_μB": {"Fe": 2.92, "Co": 1.72}}, "structure": {"cell": {"a": 14.817, "b": 3.375, "c": 7.089, "beta": 129.01}, "sites": [["Co", "2a", 0, 0, 0], ["Fe", "4i", 0.2281, 0, 0.3084], ["Se", "4i", 0.1222, 0, 0.4727], ["Se", "4i", 0.3797, 0, 0.0141]], "relaxed_in": "r²SCAN", "starting_structure": "a calculated one from the Materials Project", "slab": {"atoms": 28, "thickness_A": 13.1, "surface_cell": {"a": 6.48, "b": 6.75, "gamma": 74.6}}}, "ground_state": {"method": "r²SCAN", "program": "dft", "energy_above_hull_meV_per_atom": 99, "magnetic_order": "antiferromagnetic"}, "notes_on_the_results": {"notes": ["The face is weakly bound and r²SCAN lacks long-range dispersion forces, so its surface energy may be too low.", "The remaining notes are on the crystal's structure and ground state.", "The crystal's relaxation moved far from the starting structure.", "Another structure of this formula, one from the Materials Project in space group Cm, lies 8 meV per atom below the crystal.", "In its magnetic order, a distortion strains the crystal by up to 0.3% and shifts atoms by up to 0.03 Å, which is averaged out in the structure that is given."]}, "run_times": {"this_property": ["The learned potential PET-OMat, first guess at the structure, which DFT may not use (14 atoms): 11 s on 4 vCPUs (AMD EPYC).", "The learned potential PET-OMat, screening and relaxations of candidate slabs (at most 96 atoms, 13 faces): 4.5 min on 16 vCPUs (AMD EPYC).", "r²SCAN relaxation in a fixed cell (28 atoms, 36 k-points, spin-polarised, cell with vacuum, 3 steps): 45 s on 16 vCPUs (AMD EPYC).", "r²SCAN single point, 2 runs (spin-polarised): 86 s (28 atoms, 81 k-points, cell with vacuum) and 1.7 min (14 atoms, 810 k-points) on 16 vCPUs (AMD EPYC).", "Together these used 2.2 vCPU-hours."]}}